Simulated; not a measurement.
{"formula": "Be3Al2Si6O18", "space_group": "P6/mcc", "property": "the electronic and static permittivities, Born charges and optical vibrations at Γ", "method": {"name": "the dielectric response, starting from the crystal as relaxed in r²SCANh", "program": "our DFT code", "run_in": "r²SCANh", "as_run": ["Our DFT code calculated the response to a field and the vibrations at Γ by perturbation theory in r²SCANh, for the relaxed crystal. The force constants come from a coarser k-mesh than usual, and are corrected by the change that r²SCAN shows between the two."], "by_quantity": ["birefringence: r²SCANh, of the electrons alone, at long wavelengths; in size", "refractive index: r²SCANh, of the electrons alone, at long wavelengths"], "in_general": "Perturbation theory gives the electronic permittivity and, except in most magnets, the Born charges. Where it can't take the ground state's functional, another stands in. Harmonic vibrations give the ions' part. Against measurements, r²SCAN's electronic permittivity was typically 5% off (HSE06's 2%), at worst 31% high or 66% low, and the top frequency 3%. Across 120 crystals, r²SCAN's static permittivity was typically 4% off below 20, and 21% above. Our DFT code gives the electrons' response and force constants. A repeat uses VASP. Our own scripts take slopes where runs give only forces or Berry phases, impose symmetry and sum rules, find the modes, and apply Gonze and Lee's formulas."}, "notes": ["Our DFT code calculated the response to a field and the vibrations at Γ by perturbation theory in r²SCANh, for the relaxed crystal. The force constants come from a coarser k-mesh than usual, and are corrected by the change that r²SCAN shows between the two."], "values": {"electronic_permittivity": 2.38, "static_permittivity": 5.2, "refractive_index": 1.543, "birefringence": 0.002, "lowest_optical_vibration_at_Γ_in_cm⁻¹": 132, "highest_vibration_at_Γ_without_the_longitudinal_shift_in_cm⁻¹": 1271, "highest_vibration_at_Γ_with_the_longitudinal_shift_in_cm⁻¹": 1309}, "structure": {"cell": {"a": 9.194, "c": 9.193}, "sites": [["Be", "6f", 0.5, 0, 0.25], ["Al", "4c", "1/3", "2/3", 0.25], ["Si", "12l", 0.1158, 0.3882, 0], ["O", "12l", 0.0738, 0.7632, 0], ["O", "24m", 0.1453, 0.4991, 0.1453]], "relaxed_in": "r²SCANh", "starting_structure": "a measured one from the Crystallography Open Database"}, "notes_on_the_results": {"notes": ["Electronic permittivity ε∞, with the ions held: 2.38 in the plane of a and b and 2.38 along c, with a mean of 2.38. Well below the gap and above the vibrations, the mean gives a refractive index of 1.543, and the birefringence is 0.002, with the lower index for a field along c.", "Born charges in e, as means over directions: Be +1.89 (principal values +1.30, +2.14 and +2.22), Al +3.03, Si +3.37 (principal values +3.04, +3.12 and +3.95), O1 −1.78 (principal values −3.21, −1.07 and −1.06), O2 −1.77 (principal values −2.38, −1.82 and −1.11).", "Static permittivity, with the ions free and the cell held: 5.11 in the plane of a and b and 5.33 along c, with a mean of 5.18. Of the 2.80 that the ions add to the mean, 0.66 comes from the vibration at 491 cm⁻¹ (kinetic energy 64% O, 18% Si and 16% Al), 0.30 from that at 519 cm⁻¹ (68% O, 18% Al and 12% Si) and 0.28 from that at 429 cm⁻¹ (69% O, 18% Be and 11% Si). The lowest vibration that adds 0.1 or more is at 368 cm⁻¹ (71% Al and 21% O), and adds 0.23. The polar vibrations' mean frequency, weighted by what each adds and taken over inverse squares, is 509 cm⁻¹. That leaves out those under 261 cm⁻¹, which together add only 0.06.", "Optical vibrations at Γ, without the longitudinal shift, run from 132 to 1271 cm⁻¹, and number 171. The lowest one's kinetic energy is 81% O and 11% Al, and the highest one's 80% O and 16% Si. With the field that a long polar wave brings, the highest frequency in any direction is 1309 cm⁻¹, and that vibration's kinetic energy is 71% O and 27% Si."]}, "run_times": {"this_calculation": ["Our DFT code, r²SCANh DFPT Γ-point phonons with their ground state (58 atoms, 2×2×2 k-mesh): 22 min on 32 vCPUs (AMD EPYC).", "Our DFT code, r²SCAN DFPT Γ-point phonons with their ground state, 2 runs (58 atoms): 5.0 min (2×2×2 k-mesh) and 8.0 min (3×3×3 k-mesh) on 16 vCPUs (AMD EPYC).", "Our DFT code, r²SCANh single point (58 atoms, 2×2×2 k-mesh): 95 s on 16 vCPUs (AMD EPYC).", "Our DFT code, r²SCANh DFPT permittivity and Born charges with their ground state (58 atoms, 2×2×2 k-mesh): 8.6 min on 32 vCPUs (Intel Xeon).", "Together these used 20 vCPU-hours."]}}